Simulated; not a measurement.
{"formula": "Ca2TiVO6", "space_group": "P2_1/m", "property": "band gap and magnetic moments under pressure", "method": {"name": "r²SCAN+U (U = 1.4 eV on Ti and 1 eV on V), from cells of slightly less and more volume with the shape and atoms relaxed, at 0 K", "program": "dft", "known_error": "In our tests of r²SCAN on nine mostly stiff crystals without moments, the gap's dE/d ln V was on average 1.0 eV from the measured one and its dE/dP 7 meV per GPa, though a soft crystal's error per GPa can be many times that, and those tests say nothing of a magnet's slopes."}, "notes": ["The remaining notes are on the crystal's structure and ground state.", "r²SCAN+U can choose the wrong magnetic order, or give one to a crystal that really has none.", "A U can give moments to a compound with one d electron that really has none, as it does the metal SrVO₃, and VO₂, whose ions really pair."], "caution": "Some of these results are doubtful; see the notes after them.", "values": {"gap_slope_with_pressure_meV_per_GPa": -8.6, "gap_slope_with_log_volume_eV": 1.64, "least_direct_gap_slope_with_log_volume_eV": 1.92, "log_moment_slope_with_log_volume": 0.53, "hydrostatic_bulk_modulus_GPa": 190}, "structure": {"cell": {"a": 5.316, "b": 7.618, "c": 5.424, "beta": 90.95}, "sites": [["Ca", "2e", 0.0092, 0.25, 0.5408], ["Ca", "2e", 0.4949, 0.25, 0.0423], ["Ti", "2a", 0, 0, 0], ["V", "2d", 0.5, 0, 0.5], ["O", "2e", 0.5736, 0.25, 0.4828], ["O", "2e", 0.9264, 0.25, 0.9787], ["O", "4f", 0.2167, 0.04, 0.2948], ["O", "4f", 0.2884, 0.0372, 0.7915]], "relaxed_in": "r²SCAN+U (U = 1.4 eV on Ti and 1 eV on V)", "starting_structure": "a calculated one from the Open Quantum Materials Database"}, "ground_state": {"method": "r²SCAN+U", "program": "dft", "energy_above_hull_meV_per_atom": 10, "band_gap_eV": 0.67, "magnetic_order": "antiferromagnetic"}, "notes_on_the_results": {"notes": ["With 2% less and more volume (steps of 0.02 in ln V), and the shape and atoms relaxed, in the same magnetic order, the pressure changes by +3.98 and −3.64 GPa, which is a bulk modulus of 190 GPa. Each 1% of volume changes a by 0.31%, b by 0.35% and c by 0.34%, and the angles too.", "The r²SCAN+U gap changes by −33 meV when squeezed and by +32 meV when stretched, so dE/d ln V is 1.64 eV and dE/dP is −8.6 meV per GPa.", "The least direct gap changes by −38 meV when squeezed and by +39 meV when stretched, so its dE/d ln V is 1.92 eV and its dE/dP is −10.1 meV per GPa.", "The integral of the spin density's size, which is 0.11 μB per atom, changes by −1.03% when squeezed and by +1.09% when stretched, so d ln m/d ln V is 0.53.", "Its elastic constants didn't settle whether the structure is mechanically stable, and these results are for it with its symmetry kept."]}, "run_times": {"this_property": ["r²SCAN+U relaxation in a fixed cell, 7 runs (20 atoms, 200 k-points, spin-polarised): from 76 s (3 steps) to 3.1 min (4 steps) on 16 vCPUs, summing to 14 min.", "r²SCAN+U single point with band energies, 3 runs (20 atoms, 200 k-points, spin-polarised): from 30 s (bands at 103 k-points) to 68 s (bands at 102 k-points) on 16 vCPUs (AMD EPYC), summing to 2.3 min.", "Together these used 4.3 vCPU-hours."]}}